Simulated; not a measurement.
{"formula": "CeAl2", "space_group": "Fd-3m", "property": "relaxed structure and ground state", "method": {"name": "revPBE+D3", "program": "dft", "in_general": "The crystal is relaxed with density functional theory in a plane-wave PAW code, using revPBE+D3, with spin. That is revPBE, a GGA functional, with the D3(BJ) correction for dispersion forces. DFT starts from a learned potential's guess (PET-MAD or PET-OMat) where that lies near the starting structure, and from the starting structure too where the guess goes far. A few collinear magnetic orders are tried wherever a moment survives, and the relaxation keeps the starting symmetry unless such an order lowers it. All this is at 0 K, for perfectly ordered crystals, without zero-point energy, spin–orbit coupling or a Hubbard U."}, "notes": ["Ce's 4f electrons are in the valence. Functionals often place such levels poorly, and we haven't tested revPBE+D3 on them."], "values": {"volume_Å3_per_atom": 19.81, "density_g_per_cm3": 5.42, "formation_energy_eV_per_atom": -0.42, "band_gap_eV": 0.0, "magnetic_order": "ferromagnetic", "net_spin_moment_μB_per_formula_unit": 0.85, "largest_atomic_spin_moment_μB": 0.67}, "structure": {"origin_choice": 2, "cell": {"a": 7.805}, "sites": [["Ce", "8a", 0.125, 0.125, 0.125], ["Al", "16d", 0.5, 0.5, 0.5]], "relaxed_in": "revPBE+D3", "starting_structure": "a measured one from the Crystallography Open Database", "before_relaxation": {"space_group": "Fd-3m", "origin_choice": 2, "cell": {"a": 8.05}, "sites": [["Ce", "8a", 0.125, 0.125, 0.125], ["Al", "16d", 0.5, 0.5, 0.5]]}}, "measured": ["Measured at an unlisted temperature: a = 8.050 Å (Lees and Coles, Journal of Magnetism and Magnetic Materials 116, 386, 1992; COD 1540243). The relaxed volume is 8.9% smaller."], "notes_on_the_results": {"notes": ["Relaxed CeAl₂: space group Fd-3m, 6 atoms in the primitive cell, 19.81 Å³ per atom, 5.42 g/cm³", "Neighbours: Ce has 12 Al at 3.24 Å and 4 Ce at 3.38 Å. Al has 6 Al at 2.76 Å and 6 Ce at 3.24 Å [icosahedron].", "Formation energy: −0.420 eV per atom, from fcc Ce (space group Fm-3m) and fcc Al (space group Fm-3m).", "Magnetism: ferromagnetic, with a net moment of 0.85 μB per formula unit (μ₀M = 0.166 T). The moments within atomic spheres, whose radii are about 0.4 of each atom's shortest bond and so grow with it, are Ce 0.67 μB.", "This is the lowest state found from seven collinear starts. On the structure relaxed from parallel spins, rougher runs with fewer k-points give the states these energies in meV per Ce, by the share of Ce–Ce pairs that are opposed: parallel, 0; 1/4 at 3.38 Å and 3/4 at 6.47 Å (0.4 μB on Ce), +14.2; 1/4 at 3.38 Å and 7/12 at 6.47 Å (0.4 μB on Ce), +14.7; half at 3.38 Å and half at 6.47 Å (0.4 μB on Ce), +15.8. The list leaves out the state without moments, which lies at +15.9.", "Band gap (revPBE+D3): none, so it is a metal. The density of states at the Fermi level, averaged over about 0.1 eV, is 1.86 per eV per atom. Its spin polarisation is 54%, in favour of the majority spin."]}, "run_times": {"this_calculation": ["revPBE+D3 single point, 12 runs: from 3 s (6 atoms, 7×7×7 k-mesh, light settings) to 67 s (12 atoms, 216 k-points, spin-polarised, light settings) on 4 vCPUs (Intel Xeon), summing to 5.7 min.", "revPBE+D3 single point, 3 runs (spin-polarised): from 76 s (12 atoms, 512 k-points) to 1.9 min (24 atoms, 108 k-points, light settings) on 16 vCPUs, summing to 4.6 min.", "revPBE+D3 relaxation (6 atoms, 7×7×7 k-mesh, spin-polarised, 5 steps): 42 s on 4 vCPUs (Intel Xeon).", "revPBE+D3 single point with band energies (6 atoms, 1,024 k-points, bands at 72 k-points, spin-polarised): 31 s on 4 vCPUs (Intel Xeon).", "s-dftd3, D3 dispersion energies at several volumes (6 atoms): 1 s on 4 vCPUs (AMD EPYC).", "Together these used 1.7 vCPU-hours."]}}